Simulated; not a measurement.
{"formula": "C6H8N2", "space_group": "P2_1/c", "property": "phonon spectrum", "method": {"name": "harmonic phonons by finite displacements in r²SCAN+rVV10", "program": "The DFT code for the forces and phonopy 4.13 for the interpolation, with our own scripts for the force constants and sums", "known_error": "In our tests of r²SCAN on insulators without moments, the highest optical frequency at Γ, without any longitudinal shift, was typically 1.3% from the measured one (91 crystals) and the entropy at 298 K 1.2% (62), with nine in ten within about 6 and 4%, but one soft polar mode was 30% too low."}, "notes": ["The force constants are from frozen waves at 8 distinct wavevectors, on a superlattice that is at least 9 Å across.", "The LO–TO splitting is from Born charges and ε∞ found by perturbation theory with r²SCAN.", "The sums over the modes are given whether or not the crystal survives to each temperature, and leave out anharmonicity and thermal expansion.", "The low modes, which move whole molecules or free atoms against one another, weren't tested against measurement.", "An instability between the calculated wavevectors could be missed, as could a weak one to a uniform strain.", "The Debye temperature is that of a Debye spectrum with the same mean frequency, and can lie far from the usual one, which rests on the sound waves.", "The dispersion's lines are in the reciprocal axes of the conventional cell, and run from Γ up to the wave that doubles the primitive cell. A point with * is interpolated, which is least sure for the lowest branches, and can make a real mode imaginary. At ζ = 0 the longitudinal modes have their shift for that direction. On a superlattice under 10 Å across, a low mode with * can be off by half or more, as one was in our test of HfVGe. Only the lowest and the highest modes are listed, and … stands for the rest.", "Wavevectors q are in the reciprocal axes of the conventional cell.", "The remaining notes are on the crystal's structure and ground state.", "In a crystal of molecules, the gap in r²SCAN+rVV10 was typically 35 to 45% narrower than by G₀W₀ in our tests."], "caution": "Some of these results are doubtful; see the notes after them.", "structure": {"cell": {"a": 5.441, "b": 4.861, "c": 10.626, "beta": 106.1}, "sites": [["C", "4e", 0.0217, 0.0473, 0.125], ["C", "4e", 0.1771, 0.1869, 0.0612], ["C", "4e", 0.3709, 0.1078, 0.631], ["H", "4e", 0.0433, 0.0863, 0.2284], ["H", "4e", 0.333, 0.594, 0.0845], ["H", "4e", 0.3717, 0.0901, 0.7334], ["H", "4e", 0.4383, 0.6678, 0.8735], ["N", "4e", 0.1533, 0.1368, 0.9345]], "relaxed_in": "r²SCAN+rVV10", "starting_structure": "a measured one from the Crystallography Open Database"}, "values": {"has_imaginary_modes": null, "highest_frequency_cm-1": 3127, "optical_frequencies_at_gamma_cm-1": [65, 84, 91, 103, 106, 114, 121, 124, 137, 177, 178, 189, 216, 234, 267, 302, 308, 343, 344, 412, 416, 421, 422, 494, 505, 506, 507, 659, 666, 748, 754, 770, 776, 876, 879, 913, 916, 981, 995, 995, 999, 1033, 1037, 1044, 1047, 1048, 1050, 1061, 1062, 1248, 1249, 1253, 1254, 1276, 1282, 1327, 1340, 1342, 1344, 1381, 1381, 1388, 1392, 1452, 1462, 1464, 1466, 1474, 1476, 1477, 1479, 1520, 1522, 1552, 1554, 1610, 1610, 3028, 3030, 3030, 3032, 3094, 3094, 3096, 3096, 3117, 3118, 3118, 3120, 3124, 3125, 3125, 3127], "frequencies_at_zone_boundary_cm-1": {"q = (0, 0, 1/2)": [30, 30, 51, 51, 72, 72, 103, 103, 122, 122, 132, 132, 182, 182, 192, 192, 255, 255, 306, 306, 344, 344, 415, 415, 421, 421, 496, 496, 510, 510, 662, 662, 751, 751, 773, 773, 877, 877, 914, 914, 987, 987, 998, 998, 1036, 1036, 1045, 1045, 1050, 1050, 1062, 1062, 1249, 1249, 1254, 1254, 1279, 1279, 1334, 1334, 1344, 1344, 1381, 1381, 1390, 1390, 1456, 1456, 1466, 1466, 1476, 1476, 1478, 1478, 1522, 1522, 1553, 1553, 1610, 1610, 3029, 3029, 3031, 3031, 3094, 3094, 3096, 3096, 3117, 3117, 3120, 3120, 3124, 3124, 3126, 3126], "q = (1/2, 1/2, 0)": [53, 53, 57, 57, 83, 83, 96, 96, 123, 123, 137, 137, 160, 160, 199, 199, 252, 252, 303, 303, 347, 347, 416, 416, 424, 424, 497, 497, 509, 509, 662, 662, 753, 753, 773, 773, 875, 875, 917, 917, 988, 988, 996, 996, 1036, 1036, 1040, 1040, 1048, 1048, 1061, 1061, 1250, 1250, 1261, 1261, 1277, 1277, 1335, 1335, 1343, 1343, 1387, 1387, 1394, 1394, 1457, 1457, 1467, 1467, 1477, 1477, 1479, 1479, 1520, 1520, 1553, 1553, 1611, 1611, 3029, 3029, 3031, 3031, 3094, 3094, 3096, 3096, 3118, 3118, 3120, 3120, 3124, 3124, 3126, 3126], "q = (1/2, 1/2, 1/2)": [59, 59, 63, 63, 79, 79, 97, 97, 120, 120, 133, 133, 163, 163, 200, 200, 252, 252, 304, 304, 347, 347, 418, 418, 423, 423, 499, 499, 507, 507, 662, 662, 753, 753, 773, 773, 875, 875, 917, 917, 989, 989, 995, 995, 1036, 1036, 1041, 1041, 1047, 1047, 1061, 1061, 1250, 1250, 1262, 1262, 1276, 1276, 1337, 1337, 1341, 1341, 1389, 1389, 1391, 1391, 1459, 1459, 1465, 1465, 1476, 1476, 1480, 1480, 1520, 1520, 1552, 1552, 1611, 1611, 3029, 3029, 3031, 3031, 3094, 3094, 3096, 3096, 3118, 3118, 3120, 3120, 3124, 3124, 3126, 3126], "q = (1/2, 0, 1/2)": [62, 62, 69, 69, 85, 85, 91, 91, 105, 105, 130, 130, 177, 177, 192, 192, 251, 251, 326, 326, 342, 342, 408, 408, 422, 422, 497, 497, 509, 509, 661, 661, 749, 749, 773, 773, 875, 875, 918, 918, 990, 990, 999, 999, 1035, 1035, 1042, 1042, 1049, 1049, 1061, 1061, 1250, 1250, 1256, 1256, 1277, 1277, 1335, 1335, 1353, 1353, 1381, 1381, 1390, 1390, 1452, 1452, 1458, 1458, 1477, 1477, 1489, 1489, 1519, 1519, 1550, 1550, 1610, 1610, 3029, 3029, 3032, 3032, 3094, 3094, 3096, 3096, 3117, 3117, 3120, 3120, 3124, 3124, 3126, 3126], "q = (1/2, 0, 0)": [62, 69, 71, 74, 74, 79, 84, 89, 109, 109, 131, 134, 171, 177, 181, 214, 233, 260, 325, 327, 335, 349, 407, 410, 417, 426, 497, 498, 508, 509, 659, 663, 749, 750, 773, 773, 874, 878, 907, 931, 978, 995, 1000, 1000, 1033, 1037, 1042, 1043, 1048, 1049, 1060, 1062, 1249, 1250, 1256, 1256, 1276, 1279, 1328, 1340, 1352, 1354, 1381, 1381, 1390, 1391, 1448, 1452, 1457, 1470, 1470, 1480, 1482, 1492, 1518, 1520, 1550, 1551, 1610, 1611, 3029, 3030, 3030, 3032, 3094, 3094, 3096, 3096, 3117, 3118, 3119, 3120, 3125, 3125, 3125, 3126], "q = (0, 1/2, 1/2)": [67, 67, 75, 75, 86, 86, 93, 93, 108, 108, 128, 128, 164, 164, 202, 202, 249, 249, 325, 325, 349, 349, 408, 408, 421, 421, 498, 498, 509, 509, 661, 661, 750, 750, 774, 774, 875, 875, 916, 916, 988, 988, 998, 998, 1035, 1035, 1041, 1041, 1049, 1049, 1063, 1063, 1250, 1250, 1257, 1257, 1278, 1278, 1334, 1334, 1348, 1348, 1387, 1387, 1388, 1388, 1449, 1449, 1460, 1460, 1475, 1475, 1489, 1489, 1519, 1519, 1551, 1551, 1611, 1611, 3029, 3029, 3031, 3031, 3094, 3094, 3096, 3096, 3118, 3118, 3120, 3120, 3125, 3125, 3125, 3125], "q = (0, 1/2, 0)": [71, 71, 79, 79, 87, 87, 90, 90, 102, 102, 131, 131, 165, 165, 200, 200, 250, 250, 325, 325, 349, 349, 408, 408, 422, 422, 498, 498, 509, 509, 661, 661, 750, 750, 774, 774, 875, 875, 916, 916, 987, 987, 999, 999, 1034, 1034, 1040, 1040, 1052, 1052, 1062, 1062, 1250, 1250, 1257, 1257, 1279, 1279, 1333, 1333, 1349, 1349, 1386, 1386, 1388, 1388, 1447, 1447, 1466, 1466, 1470, 1470, 1489, 1489, 1519, 1519, 1551, 1551, 1611, 1611, 3029, 3029, 3031, 3031, 3094, 3094, 3096, 3096, 3118, 3118, 3120, 3120, 3125, 3125, 3125, 3125]}, "dispersion_cm-1": {"(ζ, 0, 0)": {"ζ = 0": [0, 0, 0, 65, 84, 91, 103, 106, 114, 121, 124, 137, 177, 178, 191, 216, 235, "…", 3120, 3124, 3125, 3125, 3127], "ζ = 1/4*": [36, 46, 52, 64, 79, 83, 91, 105, 110, 121, 126, 135, 172, 179, 185, "…", 3120, 3124, 3125, 3125, 3127], "ζ = 1/2": [62, 69, 71, 74, 74, 79, 84, 89, 109, 109, 131, 134, 171, 177, 181, "…", 3120, 3125, 3125, 3125, 3126]}, "(0, ζ, 0)": {"ζ = 0": [0, 0, 0, 65, 84, 91, 103, 106, 114, 121, 124, 137, 178, 179, 189, 216, 234, "…", 3120, 3124, 3125, 3125, 3127], "ζ = 1/4*": [39, 53, 53, 72, 82, 90, 94, 109, 114, 116, 123, 129, 169, 178, 184, 215, "…", 3120, 3124, 3125, 3125, 3127], "ζ = 1/2": [71, 71, 79, 79, 87, 87, 90, 90, 102, 102, 131, 131, 165, 165, 200, 200, 250, 250, 325, 325, 349, 349, 408, 408, 422, 422, 498, 498, 509, 509, "…", 3096, 3096, 3118, 3118, 3120, 3120, 3125, 3125, 3125, 3125]}, "(0, 0, ζ)": {"ζ = 0": [0, 0, 0, 65, 84, 92, 103, 106, 114, 121, 124, 137, 177, 178, 189, 216, 234, "…", 3120, 3124, 3125, 3125, 3127], "ζ = 1/4*": [17, 19, 37, 58, 70, 94, 97, 107, 121, 122, 123, 136, 177, 183, 187, "…", 3120, 3124, 3125, 3126, 3127], "ζ = 1/2": [30, 30, 51, 51, 72, 72, 103, 103, 122, 122, 132, 132, 182, 182, 192, 192, 255, 255, 306, 306, 344, 344, 415, 415, 421, 421, 496, 496, 510, 510, "…", 3096, 3096, 3117, 3117, 3120, 3120, 3124, 3124, 3126, 3126]}}, "density_of_states": {"bin_width_cm-1": 200, "percent_of_modes": [16, 7, 8, 6, 8, 9, 15, 12, 2, 0, 0, 0, 0, 0, 0, 17]}, "mean_frequency_cm-1": 1216, "mean_frequency_by_element_cm-1": {"C": 832, "H": 1636, "N": 685}, "debye_temperature_of_the_mean_frequency_K": 2332, "widest_gap_cm-1": 1417, "branch_groups": [{"branches": 12, "range_cm-1": [0, 141], "kinetic_energy_percent": {"C": 63, "N": 26, "H": 12}}, {"branches": 4, "range_cm-1": [159, 216], "kinetic_energy_percent": {"H": 62, "C": 34}}, {"branches": 2, "range_cm-1": [233, 267], "kinetic_energy_percent": {"H": 97}}, {"branches": 2, "range_cm-1": [302, 327], "kinetic_energy_percent": {"C": 57, "H": 34}}, {"branches": 2, "range_cm-1": [335, 349], "kinetic_energy_percent": {"C": 59, "H": 29, "N": 13}}, {"branches": 4, "range_cm-1": [407, 426], "kinetic_energy_percent": {"C": 42, "N": 38, "H": 20}}, {"branches": 4, "range_cm-1": [494, 510], "kinetic_energy_percent": {"C": 71, "H": 24}}, {"branches": 2, "range_cm-1": [659, 666], "kinetic_energy_percent": {"N": 61, "C": 35}}, {"branches": 2, "range_cm-1": [748, 754], "kinetic_energy_percent": {"C": 62, "N": 21, "H": 17}}, {"branches": 2, "range_cm-1": [770, 776], "kinetic_energy_percent": {"C": 51, "N": 29, "H": 20}}, {"branches": 2, "range_cm-1": [874, 879], "kinetic_energy_percent": {"C": 67, "N": 25}}, {"branches": 2, "range_cm-1": [907, 931], "kinetic_energy_percent": {"H": 78, "C": 22}}, {"branches": 4, "range_cm-1": [978, 1004], "kinetic_energy_percent": {"H": 72, "C": 25}}, {"branches": 6, "range_cm-1": [1033, 1052], "kinetic_energy_percent": {"H": 61, "C": 37}}, {"branches": 2, "range_cm-1": [1060, 1065], "kinetic_energy_percent": {"N": 38, "C": 37, "H": 24}}, {"branches": 4, "range_cm-1": [1248, 1262], "kinetic_energy_percent": {"C": 68, "N": 22, "H": 10}}, {"branches": 2, "range_cm-1": [1275, 1282], "kinetic_energy_percent": {"H": 50, "C": 49}}, {"branches": 4, "range_cm-1": [1327, 1354], "kinetic_energy_percent": {"H": 46, "C": 38, "N": 17}}, {"branches": 4, "range_cm-1": [1381, 1395], "kinetic_energy_percent": {"H": 77, "C": 23}}, {"branches": 8, "range_cm-1": [1447, 1492], "kinetic_energy_percent": {"H": 92}}, {"branches": 2, "range_cm-1": [1518, 1524], "kinetic_energy_percent": {"C": 58, "H": 36}}, {"branches": 2, "range_cm-1": [1550, 1554], "kinetic_energy_percent": {"C": 55, "N": 38}}, {"branches": 2, "range_cm-1": [1609, 1611], "kinetic_energy_percent": {"C": 75, "H": 14, "N": 11}}, {"branches": 4, "range_cm-1": [3028, 3032], "kinetic_energy_percent": {"H": 97}}, {"branches": 4, "range_cm-1": [3094, 3096], "kinetic_energy_percent": {"H": 91}}, {"branches": 8, "range_cm-1": [3117, 3127], "kinetic_energy_percent": {"H": 91}}], "zero_point_energy_meV_per_atom": 226.1, "vibrational_free_energy_meV_per_atom": {"50 K": 226, "100 K": 225, "200 K": 220, "298 K": 211, "600 K": 169, "1000 K": 78}, "vibrational_entropy_J_per_K_mol_atoms": {"50 K": 1.2, "100 K": 3.2, "200 K": 6.6, "298 K": 9.5, "600 K": 17.5, "1000 K": 26.1}, "isochoric_heat_capacity_J_per_K_mol_atoms": {"50 K": 2.0, "100 K": 3.8, "200 K": 6.3, "298 K": 8.6, "600 K": 14.5, "1000 K": 18.8}, "isochoric_specific_heat_at_298_K_J_per_g_K": 1.27, "mean_on_site_force_constant_N_per_m": {"C": 802, "H": 225, "N": 594}, "rms_displacement_along_one_axis_at_298_K_Å": null, "rms_displacement_along_one_axis_at_0_K_Å": null, "rms_displacement_by_axis_at_298_K_Å": null}, "ground_state": {"method": "r²SCAN+rVV10", "program": "dft", "energy_above_hull_meV_per_atom": 165, "magnetic_order": "none"}, "notes_on_the_results": {"notes": ["The mode of 30 cm⁻¹ at q = (0, 0, 1/2) is within the calculation's noise of zero, and so might be imaginary.", "The optical frequencies at Γ are without the shift of the longitudinal modes, which takes none above the highest.", "The zone's boundary is listed only where a wave doubles the cell. The softest mode there has 67% of its kinetic energy on C and 24% on N. H moves furthest.", "A mode at Γ or on the zone's boundary is too soft, beside the calculation's noise, to be sure of its frequency or that it's real, so the displacements are unsettled and may be far off, and the sums at 50 to 200 K are less sure than the rest.", "The remaining notes are on the crystal's structure and ground state.", "Its volume ends 9% smaller than in the measured structure from which it began. The calculation leaves out thermal and zero-point expansion.", "Another structure of this formula, a measured one (COD 2236849) in space group P2_1/c too, made of separate C₆H₈N₂ molecules whose atoms are bonded differently, lies 43 meV per atom below the crystal."]}, "run_times": {"this_property": ["r²SCAN+rVV10 single point, 218 runs: from 5 s (32 atoms, 64 k-points) to 46 s (64 atoms, 32 k-points) on 16 vCPUs, summing to 55 min.", "r²SCAN DFPT permittivity and Born charges with their ground state (32 atoms, 60 k-points, further k-points of its own for the field's response): 8 s on 16 vCPUs (AMD EPYC).", "phonopy, phonon spectrum and thermal properties from given force constants (32 atoms): 9 s on 4 vCPUs (AMD EPYC).", "phonopy, phonon density of states from given force constants (32 atoms): 4 s on 4 vCPUs (AMD EPYC).", "phonopy, phonon dispersion from given force constants (32 atoms): 2 s on 4 vCPUs (AMD EPYC).", "Together these used 15 vCPU-hours."]}}